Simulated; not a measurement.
{"material": "Fm-3m YSe(100) on Pmmn TaNi₃(001)", "family": "joints between two conductors", "design": {"substrate": "TaNi3", "film": "YSe", "fit": 1}, "method": "One abrupt interface between two stoichiometric slabs in vacuum, at 0 K, with the film strained to the substrate. Indices are on the axes of each space group's standard setting. Each crystal was relaxed beforehand in r²SCAN+rVV10 in VASP. The learned potential PET-MAD ranked its faces and endings, and with D3 chose the arrangement, and but for magnetic metals and some other magnets set the film's thinning and inner displacements and each slab's far face, which DFT holds as they are. r²SCAN+rVV10 in our DFT code (PAW, 480 eV, dipole correction) relaxed up to 6 Å on each side of the interface, and the same atoms of each slab alone, for up to three pairs of endings. The values are those of the pair with the highest work of separation less the cost of its two cuts, which is the potential's less what the bare slabs gain in DFT.", "check_against_measurements": {"summary": "The works were compared with published values for 30 pairs. The 6 pairs of solid elements, whose values rest on estimated surface energies, were 0.27 J/m² off (root mean square), but the 24 of a metal on a carbide, nitride or boride, mostly measured as liquid drops and then raised by 28% (the median by which the solid metals' calculated surface energies exceed their liquids' measured surface tensions), were 1.3 J/m² too high on average, and their differences hardly beat predicting none (1.15 against 1.26 J/m²). The work functions of 41 faces, nearly all of elements, were 0.31 eV off, and 0.11 eV too low on average. Works between other compounds, and the distance, are unchecked. About a fifth of the library was added after this comparison: most of its magnets, ordered alloys and semimetals, every crystal of over 24 atoms, and those with Pr, Nd or a noble gas.", "properties": {"work of separation": {"bar": "missed, with an error in a change of 1.18 J/m², against a bar of 0.45 and 1.44 for predicting no change", "least_change_taken_as_resolved": "1.45 J/m²"}, "contact potential": {"bar": "missed, with an error in a change of 0.41 eV, against a bar of 0.30 and 0.82 for predicting no change", "least_change_taken_as_resolved": "0.45 eV"}}}, "warnings": ["Nothing tests how far the two crystals would react in time, or whether this interface could be grown. Other faces, endings or oxygen contents can give very different values."], "substrate": {"formula": "TaNi3", "space_group": "Pmmn", "lattice_lengths_A": [4.198, 5.043, 4.493], "face": "(001)", "cells_in_the_ending": 1, "outer_planes_before_relaxing": "Ni₂, TaNi at 0.8 Å, TaNi at 2.3 Å", "on_the_relaxed_bare_face": "each element's outermost atom lies at a depth of 0.0 Å for Ni and 0.8 Å for Ta", "bare_work_function_eV": 4.94}, "film": {"formula": "YSe", "space_group": "Fm-3m", "lattice_lengths_A": [5.742, 5.742, 5.742], "face": "(100)", "cells_in_the_ending": 1, "outer_planes_before_relaxing": "YSe, YSe at 2.9 Å", "on_the_relaxed_bare_face": "each element's outermost atom lies at a depth of 0.0 Å for Se and 0.4 Å for Y", "note": "The lattice lengths are the unstrained crystal's, and the bare levels the strained film's.", "bare_work_function_eV": 2.66}, "fit": "5 cells of YSe(100) on 4 of TaNi₃(001), with [011] along [100], in 84.7 Å² and 146 atoms; the film is strained by +3.4% and −0.6% in the plane and −0.1% along its normal", "values": {"work_of_separation_J_per_m2": 2.54, "shortest_distance_across_A": 2.44, "contact_potential_eV": -2.28}, "standard_errors": {}, "definitions": {"work_of_separation_J_per_m2": "The energy to part the interface into two relaxed slabs, with the film still strained.", "shortest_distance_across_A": "The shortest distance between an atom of the substrate and one of the film.", "contact_potential_eV": "The film's work function less the substrate's, on the bare faces that join."}, "search": ["the learned potential PET-MAD, with D3's dispersion, relaxed 32 placings, and has a work of separation of 2.68 J/m² for this one", "TaNi₃ ends, before relaxing and in one cell of its face, in Ni₂, TaNi at 0.8 Å, TaNi at 2.3 Å", "YSe ends, before relaxing and in one cell of its face, in YSe, YSe at 2.9 Å"], "other_endings": [], "bonding": "shortest distance across 2.44 Å (Se–Ni, the film's atom first); contacts within 1.17 times their covalent radii and 0.7 Å of both atoms' shortest: Se–Ni 7.1 per nm² at 2.44–2.57 Å, Y–Ni 18.9 per nm² at 2.67–3.17 Å, Y–Ta 3.5 per nm² at 3.03–3.18 Å", "structure": {"cell_A": [[4.198, 0.0, 0.0], [0.0, 20.172, 0.0], [0.0, 0.0, 40.32]], "symbols": "Ni Ni Ni Ta Ta Ni Ni Ni Ni Ni Ni Ta Ta Ni Ni Ni Ni Ni Ni Ta Ta Ni Ni Ni Ni Ni Ni Ta Ta Ni Ni Ni Ni Ni Ni Ta Ta Ni Ni Ni Ni Ni Ni Ta Ta Ni Ni Ni Ni Ni Ni Ta Ta Ni Ni Ni Ni Ni Ni Ta Ta Ni Ni Ni Ni Ni Ni Ta Ta Ni Ni Ni Ni Ni Ni Ta Ta Ni Ni Ni Ni Ni Ni Ta Ta Ni Ni Ni Ni Ni Ni Ta Ta Ni Ni Ni Y Se Y Se Y Se Y Se Y Se Y Se Y Se Y Se Y Se Y Se Y Se Y Se Y Se Y Se Y Se Y Se Y Se Y Se Y Se Y Se Y Se Y Se Y Se Y Se Y Se", "substrate_atoms": 96, "positions_from_the_learned_potential_A": [[2.1, 1.28, 7.17], [2.1, 3.76, 7.17], [0.0, 2.52, 7.82], [0.0, 20.17, 7.97], [2.1, 2.52, 9.3], [2.1, 0.0, 9.48], [0.0, 1.25, 10.16], [0.0, 3.79, 10.16], [2.1, 1.27, 11.6], [2.1, 3.78, 11.59], [0.0, 2.52, 12.31], [0.0, 0.0, 12.44], [2.1, 2.52, 13.8], [2.1, 0.0, 13.93], [0.0, 1.24, 14.65], [0.0, 3.8, 14.66], [2.1, 1.25, 16.05], [2.1, 3.78, 16.07], [4.2, 2.52, 16.75], [0.0, 0.01, 17.0], [2.1, 2.47, 18.19], [2.1, 20.15, 18.43], [0.0, 1.26, 19.24], [4.2, 3.74, 19.06], [2.1, 6.32, 7.17], [2.1, 8.81, 7.17], [0.0, 7.56, 7.82], [0.0, 5.04, 7.97], [2.1, 7.57, 9.3], [2.1, 5.04, 9.48], [0.0, 6.29, 10.16], [0.0, 8.84, 10.16], [2.1, 6.31, 11.6], [2.1, 8.82, 11.59], [0.0, 7.56, 12.31], [0.0, 5.04, 12.44], [2.1, 7.56, 13.8], [2.1, 5.04, 13.93], [0.0, 6.29, 14.67], [0.0, 8.83, 14.67], [2.1, 6.31, 16.08], [2.1, 8.82, 16.08], [4.19, 7.56, 16.81], [0.0, 5.06, 16.99], [2.09, 7.57, 18.23], [2.1, 5.04, 18.48], [0.0, 6.29, 19.28], [4.2, 8.84, 19.28], [2.1, 11.36, 7.17], [2.1, 13.85, 7.17], [0.0, 12.61, 7.82], [0.0, 10.09, 7.97], [2.1, 12.61, 9.3], [2.1, 10.09, 9.48], [0.0, 11.33, 10.16], [0.0, 13.88, 10.16], [2.1, 11.35, 11.6], [2.1, 13.86, 11.59], [0.0, 12.61, 12.31], [0.0, 10.09, 12.44], [2.1, 12.61, 13.8], [2.1, 10.09, 13.93], [0.0, 11.33, 14.66], [0.0, 13.88, 14.65], [2.1, 11.35, 16.08], [2.1, 13.88, 16.05], [4.2, 12.61, 16.75], [4.2, 10.07, 16.99], [2.1, 12.67, 18.19], [2.1, 10.1, 18.48], [4.19, 11.39, 19.06], [0.0, 13.87, 19.25], [2.1, 16.41, 7.17], [2.1, 18.89, 7.17], [0.0, 17.65, 7.82], [0.0, 15.13, 7.97], [2.1, 17.65, 9.3], [2.1, 15.13, 9.48], [0.0, 16.38, 10.16], [0.0, 18.92, 10.16], [2.1, 16.4, 11.6], [2.1, 18.9, 11.59], [0.0, 17.65, 12.31], [0.0, 15.13, 12.44], [2.1, 17.65, 13.8], [2.1, 15.13, 13.93], [0.0, 16.38, 14.67], [0.0, 18.92, 14.66], [2.1, 16.4, 16.07], [2.1, 18.91, 16.07], [0.0, 17.65, 16.8], [0.0, 15.12, 17.0], [2.1, 17.65, 18.22], [2.1, 15.15, 18.44], [0.0, 16.41, 19.17], [0.0, 18.9, 19.17], [2.1, 7.59, 32.78], [4.2, 5.57, 33.15], [0.0, 5.57, 30.19], [2.1, 7.59, 30.06], [2.1, 7.59, 27.27], [0.0, 5.57, 27.27], [4.19, 5.58, 24.49], [2.09, 7.59, 24.35], [2.09, 7.59, 21.24], [4.18, 5.65, 21.69], [2.1, 3.55, 32.78], [4.2, 1.54, 33.15], [0.0, 1.53, 30.19], [2.1, 3.55, 30.06], [2.1, 3.56, 27.27], [0.0, 1.54, 27.27], [4.19, 1.52, 24.48], [2.09, 3.56, 24.34], [2.09, 3.73, 21.08], [4.19, 1.66, 21.69], [2.1, 19.69, 32.78], [4.2, 17.67, 33.15], [0.0, 17.67, 30.19], [2.1, 19.69, 30.06], [2.1, 19.69, 27.27], [0.0, 17.68, 27.27], [4.19, 17.67, 24.4], [2.09, 19.68, 24.3], [2.09, 19.87, 21.07], [4.19, 17.66, 21.44], [2.1, 15.66, 32.78], [4.2, 13.64, 33.15], [0.0, 13.64, 30.19], [2.1, 15.66, 30.06], [2.1, 15.66, 27.27], [0.0, 13.64, 27.27], [4.19, 13.65, 24.48], [2.09, 15.67, 24.3], [2.08, 15.47, 21.07], [4.18, 13.51, 21.7], [2.1, 11.62, 32.78], [4.2, 9.61, 33.15], [0.0, 9.6, 30.19], [2.1, 11.62, 30.06], [2.1, 11.62, 27.27], [0.0, 9.61, 27.27], [4.19, 9.59, 24.48], [2.09, 11.61, 24.34], [2.09, 11.45, 21.09], [4.18, 9.53, 21.68]], "relaxed_positions_A": [[2.1, 1.28, 7.17], [2.1, 3.76, 7.17], [0.0, 2.52, 7.82], [0.0, 20.17, 7.97], [2.1, 2.52, 9.3], [2.1, 0.0, 9.48], [0.0, 1.25, 10.16], [0.0, 3.79, 10.16], [2.1, 1.27, 11.6], [2.1, 3.78, 11.59], [0.0, 2.52, 12.31], [0.0, 0.0, 12.44], [2.1, 2.52, 13.8], [2.1, 0.0, 13.93], [-0.0, 1.25, 14.66], [-0.0, 3.79, 14.66], [2.1, 1.24, 16.07], [2.1, 3.78, 16.09], [4.2, 2.52, 16.76], [-0.0, -0.01, 17.0], [2.1, 2.47, 18.2], [2.1, 20.15, 18.43], [0.0, 1.26, 19.23], [4.2, 3.75, 19.07], [2.1, 6.32, 7.17], [2.1, 8.81, 7.17], [0.0, 7.56, 7.82], [0.0, 5.04, 7.97], [2.1, 7.57, 9.3], [2.1, 5.04, 9.48], [0.0, 6.29, 10.16], [0.0, 8.84, 10.16], [2.1, 6.31, 11.6], [2.1, 8.82, 11.59], [0.0, 7.56, 12.31], [0.0, 5.04, 12.44], [2.1, 7.56, 13.8], [2.1, 5.04, 13.93], [-0.0, 6.3, 14.67], [-0.0, 8.83, 14.67], [2.1, 6.3, 16.09], [2.1, 8.83, 16.09], [4.2, 7.56, 16.79], [-0.0, 5.05, 16.99], [2.1, 7.56, 18.22], [2.1, 5.02, 18.5], [-0.0, 6.29, 19.27], [4.2, 8.84, 19.26], [2.1, 11.36, 7.17], [2.1, 13.85, 7.17], [0.0, 12.61, 7.82], [0.0, 10.09, 7.97], [2.1, 12.61, 9.3], [2.1, 10.09, 9.48], [0.0, 11.33, 10.16], [0.0, 13.88, 10.16], [2.1, 11.35, 11.6], [2.1, 13.86, 11.59], [0.0, 12.61, 12.31], [0.0, 10.09, 12.44], [2.1, 12.61, 13.8], [2.1, 10.09, 13.93], [-0.0, 11.34, 14.66], [0.0, 13.88, 14.66], [2.1, 11.35, 16.09], [2.1, 13.89, 16.07], [4.2, 12.61, 16.76], [4.2, 10.08, 16.99], [2.1, 12.66, 18.2], [2.1, 10.11, 18.5], [4.2, 11.38, 19.07], [0.0, 13.87, 19.24], [2.1, 16.41, 7.17], [2.1, 18.89, 7.17], [0.0, 17.65, 7.82], [0.0, 15.13, 7.97], [2.1, 17.65, 9.3], [2.1, 15.13, 9.48], [0.0, 16.38, 10.16], [0.0, 18.92, 10.16], [2.1, 16.4, 11.6], [2.1, 18.9, 11.59], [0.0, 17.65, 12.31], [0.0, 15.13, 12.44], [2.1, 17.65, 13.8], [2.1, 15.13, 13.93], [0.0, 16.38, 14.66], [-0.0, 18.92, 14.66], [2.1, 16.39, 16.08], [2.1, 18.91, 16.08], [-0.0, 17.65, 16.79], [0.0, 15.14, 17.0], [2.1, 17.65, 18.23], [2.1, 15.15, 18.44], [0.0, 16.4, 19.17], [-0.0, 18.9, 19.17], [2.09, 7.58, 32.77], [4.19, 5.57, 33.14], [-0.01, 5.56, 30.19], [2.09, 7.58, 30.06], [2.09, 7.58, 27.27], [-0.01, 5.57, 27.27], [4.19, 5.58, 24.48], [2.09, 7.59, 24.34], [2.09, 7.59, 21.26], [4.19, 5.65, 21.72], [2.09, 3.55, 32.77], [4.19, 1.53, 33.14], [-0.01, 1.53, 30.19], [2.09, 3.55, 30.06], [2.09, 3.55, 27.27], [-0.01, 1.53, 27.27], [4.19, 1.5, 24.43], [2.09, 3.55, 24.33], [2.09, 3.77, 21.1], [4.19, 1.69, 21.64], [2.09, 19.69, 32.77], [4.19, 17.67, 33.14], [-0.01, 17.67, 30.19], [2.09, 19.68, 30.06], [2.09, 19.69, 27.27], [-0.01, 17.67, 27.27], [4.19, 17.67, 24.34], [2.09, 19.68, 24.28], [2.09, 19.85, 21.09], [4.19, 17.66, 21.41], [2.09, 15.65, 32.77], [4.19, 13.63, 33.14], [-0.01, 13.63, 30.19], [2.09, 15.65, 30.06], [2.09, 15.65, 27.27], [-0.01, 13.64, 27.27], [4.19, 13.67, 24.44], [2.09, 15.66, 24.28], [2.09, 15.48, 21.09], [4.19, 13.48, 21.65], [2.09, 11.62, 32.77], [4.19, 9.6, 33.14], [-0.01, 9.6, 30.19], [2.09, 11.62, 30.06], [2.09, 11.62, 27.27], [-0.01, 9.6, 27.27], [4.19, 9.59, 24.48], [2.09, 11.62, 24.33], [2.09, 11.41, 21.1], [4.19, 9.53, 21.71]], "largest_force_eV_per_A": 0.019}, "run_times": ["structure search with the learned potential PET-MAD and D3 (146 atoms): 212 s on 16 vCPUs (AMD EPYC).", "r²SCAN+rVV10 relaxation of a slab in our DFT code, 3 runs (50 to 146 atoms): 49 to 900 s each on 16 vCPUs (AMD EPYC).", "r²SCAN+rVV10 single point of a slab in our DFT code (146 atoms): 256 s on 60 vCPUs (AMD EPYC).", "r²SCAN+rVV10 single point of a slab in our DFT code, 2 runs (50 to 96 atoms): 24 to 132 s each on 16 vCPUs (AMD EPYC).", "r²SCAN+rVV10 single point of a slab in our DFT code, with no result as it stopped with an error, 2 runs: 543 to 566 s each on 16 vCPUs (AMD EPYC)."]}